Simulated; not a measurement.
{"material": "amorphous Hf₀.₉Al₀.₁O₁.₉₅ on monolayer WS₂", "family": "amorphous insulators on monolayer channels", "design": {"channel": "WS2", "host": "Hf", "guest": "Al", "share": 0.1, "nitrogen": 0}, "what": "one cell of amorphous Hf₀.₉Al₀.₁O₁.₉₅", "formula": "Al4Hf31O68", "method": "Quenched from the melt with the learned potential PET-MAD, which also gave the vibrations, and relaxed with its cell in r²SCAN (our DFT code). The gap with vibrations is from one snapshot, so its difference from the gap at rest is noisy. A gap is at Γ. It passes over one filled level for every 20 anions, and up to as many empty ones that are spread over fewer than ten atoms. The optical permittivity is from r²SCAN in VASP.", "check_against_measurements": {"summary": "This method failed its check, against 20 barriers for holes by photoemission on MoS₂ and WS₂ of one or more layers. A change of insulator was 1.31 eV off (root mean square), where 0.5 was allowed and predicting no change gives 1.28. The values were 1.0 eV off, and the worst, one each of TiO₂ and ZnO, 2.5 eV. Three changes of channel on silica were 0.95 eV off, against 0.57. Six conduction edges by internal photoemission were from 0.4 eV too low to 1.4 eV too high. These figures are from before hydrogen was tethered to the anions in the melt. The channel's gap, which the barrier for electrons subtracts, is unchecked, as are the density, the permittivity and the bonds.", "properties": {}}, "caveats": ["By our own rule, a cell is partly crystallised if its cations' strongest Bragg peak is over half a perfect crystal's. Glassy ones have 0.15 to 0.4 of it, and some lie between.", "The hybrid's gaps of these glasses can miss those of real films by about 2 eV either way. Silica's is 9.9 eV against a measured 8.9 (Afanas'ev and Stesmans, 2000)."], "quench_ps": 14.1, "partly_crystallised": false, "density_g_cm3": 8.668, "optical_permittivity_zz": 4.145, "gap_ev": {"r2scan": 4.726, "hse06": 5.843, "dielectric_dependent_pbe0": 6.527, "dielectric_dependent_pbe0_with_vibrations": 6.24}, "cations": {"Al": {"anions_around": 4.25, "median_bond_angstrom": 1.767}, "Hf": {"anions_around": 6.677, "median_bond_angstrom": 2.115}}, "largest_force_left_ev_angstrom": 0.017, "structure_from_learned_potential": {"lattice_angstrom": [[10.928, 0.0, 0.0], [0.0, 10.928, 0.0], [0.0, 0.0, 10.928]], "sites_fractional": [["O", 0.4077, 0.9943, 0.2923], ["O", 0.3693, 0.5964, 0.6073], ["O", 0.7301, 0.4936, 0.0457], ["O", 0.8815, 0.1663, 0.9449], ["Hf", 0.9549, 0.809, 0.1066], ["Hf", 0.1866, 0.9717, 0.6955], ["O", 0.0409, 0.7306, 0.2602], ["Hf", 0.4456, 0.46, 0.1847], ["O", 0.3622, 0.6157, 0.3213], ["O", 0.8907, 0.154, 0.3052], ["Hf", 0.4645, 0.0534, 0.8112], ["O", 0.5642, 0.9049, 0.1602], ["Hf", 0.1129, 0.3863, 0.4628], ["O", 0.0151, 0.9722, 0.0177], ["O", 0.7241, 0.5822, 0.4988], ["Hf", 0.4475, 0.7562, 0.7202], ["Hf", 0.79, 0.731, 0.7997], ["Hf", 0.4471, 0.7846, 0.2577], ["O", 0.8782, 0.5313, 0.2638], ["Hf", 0.5594, 0.5254, 0.5722], ["O", 0.765, 0.9189, 0.8921], ["Hf", 0.9454, 0.8513, 0.574], ["O", 0.7671, 0.8636, 0.6569], ["Al", 0.9497, 0.4116, 0.1812], ["O", 0.6078, 0.1516, 0.7235], ["O", 0.3236, 0.1597, 0.0679], ["O", 0.8568, 0.0957, 0.6999], ["O", 0.6112, 0.7101, 0.3259], ["O", 0.1029, 0.6783, 0.0492], ["O", 0.6512, 0.7074, 0.9198], ["Hf", 0.2599, 0.6821, 0.49], ["O", 0.3057, 0.7647, 0.15], ["O", 0.4802, 0.1599, 0.4724], ["Hf", 0.7544, 0.0261, 0.3233], ["O", 0.9573, 0.4762, 0.5154], ["O", 0.1575, 0.5952, 0.7782], ["O", 0.8967, 0.6742, 0.6545], ["O", 0.8612, 0.5435, 0.8408], ["O", 0.0852, 0.1346, 0.7808], ["O", 0.2286, 0.393, 0.6107], ["Hf", 0.0323, 0.5938, 0.9059], ["Hf", 0.59, 0.2772, 0.3734], ["Hf", 0.8295, 0.4948, 0.6542], ["Al", 0.6808, 0.7509, 0.4688], ["O", 0.5315, 0.6216, 0.1212], ["O", 0.5148, 0.9549, 0.6527], ["O", 0.021, 0.2361, 0.5423], ["Hf", 0.2246, 0.2546, 0.2113], ["O", 0.4672, 0.4178, 0.0142], ["Hf", 0.2216, 0.1957, 0.9102], ["Hf", 0.7051, 0.5966, 0.2018], ["O", 0.3646, 0.2069, 0.7667], ["O", 0.842, 0.7728, 0.4254], ["O", 0.299, 0.0731, 0.5802], ["O", 0.6693, 0.3613, 0.8676], ["O", 0.282, 0.0119, 0.8486], ["O", 0.9105, 0.3458, 0.7549], ["O", 0.872, 0.998, 0.4747], ["Hf", 0.7035, 0.038, 0.6042], ["Hf", 0.5852, 0.5275, 0.9292], ["O", 0.7102, 0.163, 0.4647], ["O", 0.2394, 0.2576, 0.4106], ["O", 0.7885, 0.7426, 0.1262], ["Al", 0.6109, 0.3103, 0.7299], ["O", 0.5472, 0.0598, 0.9775], ["O", 0.6605, 0.5761, 0.7346], ["O", 0.9309, 0.753, 0.9193], ["O", 0.1482, 0.5577, 0.3874], ["Hf", 0.4298, 0.9839, 0.4807], ["Hf", 0.922, 0.0074, 0.8618], ["O", 0.4317, 0.2695, 0.241], ["O", 0.4714, 0.39, 0.4704], ["O", 0.3551, 0.8211, 0.4234], ["O", 0.5566, 0.7237, 0.5762], ["O", 0.2236, 0.372, 0.8825], ["O", 0.2572, 0.4476, 0.1715], ["Hf", 0.4775, 0.0923, 0.1535], ["O", 0.4844, 0.8657, 0.8661], ["O", 0.0805, 0.733, 0.5139], ["Hf", 0.3599, 0.2622, 0.5749], ["O", 0.8579, 0.2942, 0.1244], ["Hf", 0.0278, 0.1018, 0.4169], ["O", 0.0614, 0.3492, 0.2811], ["O", 0.6326, 0.929, 0.4456], ["O", 0.1058, 0.2276, 0.0581], ["O", 0.0913, 0.9712, 0.529], ["O", 0.8634, 0.9628, 0.1864], ["Hf", 0.9567, 0.6311, 0.4045], ["Hf", 0.9598, 0.1295, 0.1272], ["Hf", 0.1985, 0.6309, 0.2012], ["Hf", 0.6194, 0.8726, 0.9922], ["O", 0.6147, 0.4356, 0.2742], ["Al", 0.9683, 0.2127, 0.6936], ["O", 0.6342, 0.1434, 0.2396], ["O", 0.2882, 0.8189, 0.6566], ["O", 0.4736, 0.3958, 0.7012], ["O", 0.427, 0.6104, 0.8378], ["O", 0.6887, 0.3752, 0.6032], ["Hf", 0.3003, 0.4864, 0.7685], ["O", 0.9882, 0.4591, 0.0282], ["Hf", 0.8396, 0.361, 0.9456], ["O", 0.0218, 0.8963, 0.743], ["O", 0.1154, 0.1002, 0.255]]}, "structure_after_r2scan": {"lattice_angstrom": [[10.849, 0.315, -0.18], [0.315, 10.908, 0.337], [-0.18, 0.337, 10.916]], "sites_fractional": [["O", 0.4243, 0.9911, 0.3066], ["O", 0.3779, 0.5935, 0.6051], ["O", 0.7292, 0.495, 0.0406], ["O", 0.8804, 0.1704, 0.9468], ["Hf", 0.9167, 0.8211, 0.0921], ["Hf", 0.2041, 0.9608, 0.7184], ["O", 0.0184, 0.7141, 0.2221], ["Hf", 0.4439, 0.4351, 0.1484], ["O", 0.345, 0.6345, 0.3416], ["O", 0.9085, 0.1353, 0.3081], ["Hf", 0.4616, 0.0541, 0.8075], ["O", 0.5105, 0.8892, 0.1339], ["Hf", 0.1105, 0.3919, 0.4649], ["O", 0.011, 0.9693, 0.0185], ["O", 0.7199, 0.5971, 0.4897], ["Hf", 0.4854, 0.7424, 0.7302], ["Hf", 0.8181, 0.7365, 0.822], ["Hf", 0.4108, 0.8034, 0.2694], ["O", 0.8613, 0.5297, 0.2671], ["Hf", 0.5501, 0.5248, 0.5498], ["O", 0.7898, 0.9026, 0.9341], ["Hf", 0.9605, 0.8579, 0.5937], ["O", 0.804, 0.9042, 0.7066], ["Al", 0.9395, 0.4114, 0.1882], ["O", 0.5889, 0.1631, 0.7103], ["O", 0.3237, 0.1618, 0.0687], ["O", 0.8408, 0.1329, 0.706], ["O", 0.5893, 0.7124, 0.3084], ["O", 0.1905, 0.6118, 0.024], ["O", 0.6449, 0.7139, 0.8809], ["Hf", 0.2531, 0.689, 0.4956], ["O", 0.2676, 0.7883, 0.164], ["O", 0.485, 0.1408, 0.4781], ["Hf", 0.775, 0.0146, 0.3375], ["O", 0.9581, 0.495, 0.5205], ["O", 0.1627, 0.594, 0.7482], ["O", 0.8766, 0.6958, 0.6507], ["O", 0.8568, 0.5505, 0.8356], ["O", 0.0783, 0.1361, 0.7868], ["O", 0.2379, 0.3937, 0.6022], ["Hf", 0.0752, 0.5603, 0.907], ["Hf", 0.5804, 0.2585, 0.3646], ["Hf", 0.8272, 0.5101, 0.6513], ["Al", 0.6692, 0.7581, 0.4456], ["O", 0.5179, 0.5984, 0.0928], ["O", 0.5484, 0.9479, 0.6701], ["O", 0.0147, 0.247, 0.5421], ["Hf", 0.2259, 0.2472, 0.2167], ["O", 0.4669, 0.3956, 0.9818], ["Hf", 0.2137, 0.2021, 0.9113], ["Hf", 0.6824, 0.5881, 0.1961], ["O", 0.3514, 0.2309, 0.7812], ["O", 0.8266, 0.7961, 0.3969], ["O", 0.3344, 0.0649, 0.625], ["O", 0.6803, 0.3626, 0.8611], ["O", 0.2851, 0.0244, 0.8674], ["O", 0.9247, 0.3619, 0.7586], ["O", 0.8866, 0.004, 0.4978], ["Hf", 0.7037, 0.0482, 0.6082], ["Hf", 0.585, 0.5223, 0.9149], ["O", 0.7195, 0.1662, 0.4583], ["O", 0.2307, 0.2371, 0.4263], ["O", 0.7467, 0.7458, 0.1108], ["Al", 0.6232, 0.3142, 0.7249], ["O", 0.5593, 0.0547, 0.9709], ["O", 0.6229, 0.5806, 0.7149], ["O", 0.9628, 0.7232, 0.9415], ["O", 0.1352, 0.5637, 0.385], ["Hf", 0.4431, 0.9601, 0.5018], ["Hf", 0.9151, 0.0172, 0.8544], ["O", 0.4305, 0.253, 0.2367], ["O", 0.4746, 0.3762, 0.4661], ["O", 0.316, 0.8447, 0.4298], ["O", 0.5358, 0.7512, 0.5441], ["O", 0.1924, 0.3905, 0.8833], ["O", 0.2667, 0.4378, 0.1932], ["Hf", 0.4821, 0.0782, 0.1483], ["O", 0.4736, 0.868, 0.8671], ["O", 0.0667, 0.7443, 0.4973], ["Hf", 0.3729, 0.2554, 0.5818], ["O", 0.8601, 0.2914, 0.1289], ["Hf", 0.0539, 0.1119, 0.4261], ["O", 0.0603, 0.3453, 0.2875], ["O", 0.6437, 0.9335, 0.456], ["O", 0.1028, 0.229, 0.0617], ["O", 0.113, 0.9782, 0.5499], ["O", 0.8471, 0.9674, 0.1786], ["Hf", 0.9448, 0.6446, 0.3915], ["Hf", 0.9647, 0.1231, 0.1278], ["Hf", 0.1962, 0.6307, 0.2017], ["Hf", 0.6139, 0.8617, 0.9938], ["O", 0.6035, 0.4236, 0.2629], ["Al", 0.9655, 0.2274, 0.6924], ["O", 0.6368, 0.1208, 0.2396], ["O", 0.3128, 0.8193, 0.6692], ["O", 0.4786, 0.3931, 0.6904], ["O", 0.419, 0.6037, 0.8386], ["O", 0.6992, 0.3866, 0.6034], ["Hf", 0.3092, 0.4743, 0.7638], ["O", 0.9841, 0.4621, 0.0392], ["Hf", 0.8487, 0.3652, 0.9471], ["O", 0.0369, 0.8941, 0.7609], ["O", 0.1307, 0.0932, 0.261]]}, "run_times": ["r²SCAN and HSE06 on the channel in our DFT code, 2 runs (3 to 12 atoms): 22 to 28 s each on 16 vCPUs (AMD EPYC, Intel Xeon).", "melt, quench and vibrations of the glass with PET-MAD, 6 runs (103 atoms): 2,058 to 2,235 s each on 4 vCPUs (AMD EPYC).", "r²SCAN relaxation of the glass in our DFT code, 6 runs (103 atoms): 117 to 565 s each on 16 vCPUs (AMD EPYC, Intel Xeon).", "levels of the glass in our DFT code, once with HSE06 and twice with dielectric-dependent PBE0, 6 runs (103 atoms): 446 to 1,844 s each on 16 vCPUs (AMD EPYC, Intel Xeon).", "melt and quench of the film with PET-MAD, 16 runs (124 atoms): 1,739 to 2,379 s each on 4 vCPUs (AMD EPYC).", "relaxation of the sheet on the film with PET-MAD and D3, 16 runs (160 atoms): 308 to 636 s each on 4 vCPUs (AMD EPYC, Intel Xeon).", "r²SCAN+rVV10 relaxation of the stack in our DFT code, 16 runs (160 atoms): 86 to 168 s each on 16 vCPUs (AMD EPYC, Intel Xeon)."]}